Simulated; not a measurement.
{"formula": "LiScOSe", "space_group": "I-4m2", "property": "refractive index and optical absorption", "method": {"name": "r²SCAN by independent particles, moved to HSE06's gap, without excitons, local fields, phonons or spin–orbit coupling", "program": "dft", "known_error": "In our tests on 54 crystals with direct gaps over 1.2 eV, it missed the refractive index measured below the gap by 3% on average, while Abbe numbers were about a quarter too high, and absorption near the edge was often only half the measured."}, "notes": ["The onsets share the error of HSE06's gap. In our tests on 150 semiconductors to which it gave 1 to 4 eV, HSE06 missed the measured gap by 0.3 eV on average, and was up to about 1 eV too narrow in ionic ones.", "Coordinates of k are in the reciprocal axes of the conventional cell.", "The remaining notes are on the crystal's structure and ground state.", "The gap in r²SCAN is typically 20 to 30% too narrow, by our tests."], "caution": "Some of these results are doubtful; see the notes after them.", "values": {"refractive_index_at_long_wavelengths": 2.28, "electronic_permittivity": 5.18, "refractive_index_at_589_nm": 2.39, "refractive_index_at_589_nm_by_polarisation": {"across c": 2.41, "along c": 2.37}, "birefringence_at_long_wavelengths": 0.024, "birefringence_at_589_nm": 0.038, "abbe_number": null, "onset_of_direct_absorption_at_1_per_μm_eV": 3.31, "onset_above_band_gap_eV": 1.48, "onset_of_direct_absorption_at_10_per_μm_eV": 3.82, "direct_absorption_at_589_nm_per_μm": 0, "efficiency_of_an_ideal_solar_cell_0.5_μm_thick_by_direct_absorption_percent": 3.2}, "structure": {"cell": {"a": 3.728, "c": 18.855}, "sites": [["Li", "4e", 0, 0, 0.2021], ["Sc", "4f", 0, 0.5, 0.0507], ["O", "2a", 0, 0, 0], ["O", "2b", 0, 0, 0.5], ["Se", "4e", 0, 0, 0.3388]], "relaxed_in": "r²SCAN", "starting_structure": "a calculated one from the Open Quantum Materials Database"}, "ground_state": {"method": "r²SCAN", "program": "dft", "energy_above_hull_meV_per_atom": 89, "magnetic_order": "none"}, "notes_on_the_results": {"notes": ["Every transition is moved up by 0.62 eV, which makes the least direct gap 2.65 eV, as in HSE06. The band gap in HSE06 is 1.83 eV, and without phonons nothing is absorbed between the two.", "The transition across r²SCAN's least direct gap, at a point near k = (0.51, 0, 0), is weak: its Kane energy 2|p|²/m is 0.09 eV, as a mean over polarisations (0.14 across c and 0.00 along c). The first transition at that point whose mean Kane energy is 1 eV or more lies 1.18 eV higher.", "Direct absorption that is under 1 per μm, but can still matter in a thick piece, begins at the least direct gap of 2.65 eV.", "Some polarisation reaches 1 per μm at 2.69 eV, but from 2.76 to 3.29 eV none does, and only at 3.34 eV do they all. By axis, it is first reached at 2.69 eV across c and 3.34 eV along c. In between, the strongest absorption falls back to 0.52 per μm, at 3.16 eV.", "Up to 10 eV, the mean ε₂, smoothed by 0.1 eV, has peaks of 7.0 at 5.3 eV, 6.9 at 6.1 eV and 7.1 at 9.0 eV.", "The mean index rises by 0.1053 from 656 to 486 nm, for an Abbe number of 13.2, which doesn't count, since the crystal absorbs at or near those wavelengths.", "Sunlight (AM1.5G) offers 18.9 mA/cm² above the band gap of 1.83 eV, of which a film 500 nm thick on a mirror, with no reflection at its front, absorbs 2.4 by direct transitions. With only the radiative loss of a perfect absorber with that gap, a film's efficiency would be 3.2%. With so indirect a gap a real film also absorbs with a phonon's help, as silicon does, and could be far more efficient.", "A weaker band lies below the main absorption, and the onset at 1 per μm may be either's."]}, "run_times": {"this_property": ["HSE06 single point with band energies (8 atoms, 147 k-points, bands at 4 k-points): 26 s on 16 vCPUs (Intel Xeon).", "r²SCAN single point with independent-particle optics (8 atoms, 128 k-points, 64-point k-mesh for the optics, 74 bands, k·p interpolation between the k-points): 38 s on 4 vCPUs (Intel Xeon).", "r²SCAN single point with independent-particle optics (8 atoms, 128 k-points, 1 k-point for the optics, 23 empty bands): 16 s on 4 vCPUs (Intel Xeon).", "Together these used 11 vCPU-minutes."]}}